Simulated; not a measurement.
{"material": "amorphous Si₅₈Al₂₃Mg₁₉ oxide", "family": "silicate, aluminate and oxynitride glasses", "design": {"Al": 23, "Mg": 19, "Sr": 0, "La": 0, "Y": 0, "Sc": 0, "Ta": 0, "Ti": 0, "nitrogen": 0}, "nominal_atomic_percent": {"Si": 21.52, "Al": 8.53, "Mg": 7.05, "O": 62.89}, "method": "A learned potential (a NEP fitted to r²SCAN) cooled 16 melts of about 399 atoms from 3856 K at 7 K/ps in LAMMPS. Anions were kept from pairing in the melts, and any percentage of N in the name is of the anions. The densities and neighbours are the potential's, at 300 K, over the 16 that stayed amorphous. The mean coordination counts the anions around a cation, which lie within 2.4 Å of Al, 2.7 Å of Mg and 2.1 Å of Si. The neighbours are counted in the same way. The rest are means over small cells, which the potential quenched faster. r²SCAN in the DFT code relaxed the atoms without spin, in a cell whose volume the potential had set, and HSE06 was run on the result. A gap lies between a cell's highest filled and lowest empty levels at Γ, so tail and defect states count. The formation energy is from the elements' crystals and O₂ and N₂ molecules, with no correction. The quench is many orders of magnitude faster than any real melt's, and the glass has no hydrogen or pores, so a deposited film may be denser or lighter. This composition may crystallise or unmix when it is really melted.", "check_against_measurements": {"summary": "This method's density was compared with 56 measurements on bulk silicate, aluminate and oxynitride glasses, of which 23 were new after the potential's last refit. It was 4% low on average and 11% low at worst, in the only glass with Ta, and a change between two glasses was off by 3.7% (root mean square). Only one glass had Ti, and every one with nitrogen also had Mg, Sr, Sc, Y or La. The number density is the same quantity over the known mean mass, so it has the same errors. No deposited film was compared, and nor was any gap, formation energy or coordination number.", "properties": {"density": {"bar": "met", "least_change_taken_as_resolved": "8%"}, "number density": {"bar": "met", "least_change_taken_as_resolved": "8%"}}}, "density_g_per_cm3": {"mean": 2.461, "standard_error": 0.014}, "atoms_per_nm3": {"mean": 73.638, "standard_error": 0.404}, "mean_coordination": {"mean": 4.184, "standard_error": 0.01}, "formation_energy_ev_per_atom": {"mean": -2.956, "standard_error": 0.006}, "r2scan_gap_ev": {"mean": 4.657, "standard_error": 0.108}, "hse06_gap_ev": {"mean": 5.769, "standard_error": 0.11}, "each_glass_density_g_per_cm3": [2.485, 2.49, 2.491, 2.504, 2.54, 2.438, 2.444, 2.505, 2.41, 2.416, 2.543, 2.406, 2.389, 2.361, 2.456, 2.492], "neighbours": {"Al": {"O": {"number": 4.154, "distance_angstrom": 1.788}}, "Mg": {"O": {"number": 4.776, "distance_angstrom": 2.109}}, "Si": {"O": {"number": 4.003, "distance_angstrom": 1.63}}}, "small_cells": {"asked": 6, "relaxed": 6, "with_hse06": 6, "whose_relaxation_ended_early": 0, "with_crystalline_order": 0}, "run_times": ["a learned potential's quench at 7 K/ps in LAMMPS, 4 melts to a run, 4 runs (399 atoms): 3,526 to 3,599 s each on 4 vCPUs (AMD EPYC).", "a learned potential's quench of 6 small cells in LAMMPS (78 atoms): 188 s on 4 vCPUs (AMD EPYC).", "r²SCAN relaxation, 6 runs (78 to 81 atoms): 26 to 82 s each on 16 vCPUs (Intel Xeon).", "r²SCAN single point, 6 runs (78 to 81 atoms): 6 to 16 s each on 16 vCPUs (Intel Xeon).", "HSE06 single point, 6 runs (78 to 81 atoms): 19 to 39 s each on 16 vCPUs (Intel Xeon)."]}